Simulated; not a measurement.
{"formula": "ZnCoON", "space_group": "P4/nmm", "property": "electronic permittivity and Born charges", "method": {"name": "HSE06 perturbation theory, with the ions held, on the structure from r²SCAN, in its magnetic order and averaged over that order's domains", "program": "dft", "known_error": "In our tests of HSE06 on 15 magnetic insulators, beside four in which it gave no value or didn't finish, the electronic permittivity was typically 6% from the measured one, and no crystal's mean error was much over 10%, except in two compounds of Eu, whose values were 20 and 51% too high."}, "notes": ["The indices and the reflectance, at normal incidence, hold well below the gap and above the vibrations, and the polarisability is by Clausius and Mossotti's relation. A single permittivity is a mean over directions, and the single index and the reflectance follow from the mean electronic permittivity. The principal indices are listed lowest first, and the birefringence is their spread.", "Tensors have x along a and y in the plane of a and b, and a Born tensor is that of the atom at its site's listed position, with a row for each direction of the field.", "The structure's stability wasn't tested in HSE06.", "The remaining notes are on the crystal's structure and ground state.", "r²SCAN can choose the wrong magnetic order, or give one to a crystal that really has none."], "caution": "Some of these results are doubtful; see the notes after them.", "structure": {"origin_choice": 2, "cell": {"a": 3.719, "c": 6.844}, "sites": [["Zn", "2a", 0.75, 0.25, 0], ["Co", "2c", 0.25, 0.25, 0.3964], ["O", "2b", 0.75, 0.25, 0.5], ["N", "2c", 0.25, 0.25, 0.1281]], "relaxed_in": "r²SCAN", "starting_structure": "a calculated one from the Open Quantum Materials Database"}, "values": {"electronic_permittivity": 6.3, "refractive_index": 2.51, "principal_refractive_indices": [2.424, 2.424, 2.674], "birefringence": 0.25, "reflectance_below_the_gap": 0.185, "electronic_polarisability_Å3_per_formula_unit": 7.22, "electronic_permittivity_tensor": [[5.88, 0, 0], [0, 5.88, 0], [0, 0, 7.15]], "born_charges_e": [{"site": "Zn", "mean": 1.99, "tensor": [[2.15, 0, 0], [0, 2.15, 0], [0, 0, 1.67]]}, {"site": "Co", "mean": 2.88, "tensor": [[2.61, 0, 0], [0, 2.61, 0], [0, 0, 3.41]]}, {"site": "O", "mean": -2.26, "tensor": [[-2.56, 0, 0], [0, -2.56, 0], [0, 0, -1.67]]}, {"site": "N", "mean": -2.61, "tensor": [[-2.21, 0, 0], [0, -2.21, 0], [0, 0, -3.41]]}]}, "ground_state": {"method": "r²SCAN", "program": "dft", "energy_above_hull_meV_per_atom": 366, "magnetic_order": "antiferromagnetic", "kind_of_order_is_decided_in_this_method": false}, "notes_on_the_results": {"notes": ["Where the gap without exact exchange is narrow or closed, as it is here, HSE06's electronic permittivity can be far off.", "The remaining notes are on the crystal's structure and ground state.", "The magnetic order is undecided, since the states that were compared may fill their orbitals differently.", "Without a U, the gap in r²SCAN of a compound with moments on an open d shell can be several times too narrow."]}, "run_times": {"this_property": ["HSE06 single point (16 atoms, 48 k-points, spin-polarised): 15 s on 16 vCPUs (AMD EPYC).", "HSE06 DFPT permittivity and Born charges with their ground state (16 atoms, 48 k-points, further k-points of its own for the field's response, spin-polarised): 4.1 min on 32 vCPUs (Intel Xeon).", "Together these used 2.2 vCPU-hours."]}}